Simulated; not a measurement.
{"series": "the O vacancy in a stack of Si₄O₅N₂ on Si(001), by its depth at interface 1, Si(001) under Si₄O₅N₂", "what_changes": "its depth, and with it the local bonds and strain, and the potential of any built-in field, which in a glass is an accident of this small cell", "about": "These values are gathered from the members' own records, and the series may have further members that aren't given here. A pair of members is compared in the methods that have both. The methods disagree on it if two put it in opposite orders, each by more than any stated margin, and it's otherwise too close to tell if one is within that margin. Signs are counted likewise. A percentage is null where the mean size is within the margin. Agreement between methods doesn't show that they're right.", "quantities": [{"quantity": "the formation energy of charge 0, in eV, with atoms exchanged with their elements", "methods_and_checks": ["Plane-wave PAW DFT, with waves that fade out about a cutoff of 510 eV and end at 561, the one k-point (¼, ¼, ¼) and 0.01 eV of Gaussian smearing. The meta-GGA r²SCAN and the screened hybrid HSE06 each relaxed all the atoms, at a fixed lattice. Each cell is a periodic stack of 200 to 350 atoms or so, and a charge's images are corrected for in a model of layered dielectrics. Each charge has the lowest form that a search found near that site with the charge kept at the defect. Where a level lies outside the stack's gap, one of its charges is only metastable, and may lie several eV over a form that gives its carrier to the bands. A layer's band edges are calculated apart, in the same functional on a k-mesh, and lined up by the potential at its inner atoms. They are the bulk material's, and lack a thin layer's confinement, though a monolayer's are those of the lone sheet. A crystal's have r²SCAN's shift from spin–orbit coupling, which nothing else has, and a glass's lie in the tails of its bands. Against 10 measured levels of dangling bonds at Si and SiC under SiO₂, HSE06 was 0.58 eV off on average (28% of the gap). That failed our check, as it did no better between like cases than predicting no change. On Si its +1/0 levels were on average 0.31 eV too low (28%), and its 0/−1 levels 0.13 eV too high (12%). On SiC those of a C adatom over a second-layer C, which may not be the measured centre, were 2.01 eV too high (62%). Against 46 measured levels of main-group defects in bulk crystals, placed in the middle of such stacks' channels, HSE06 gave a value for 43, and was 0.13 eV off on average (7% of the gap). That missed our marks, but beat predicting no change between like cases. Against 24 measured levels of transition metals placed likewise, HSE06 was 0.18 eV off on average (13% of the gap). That passed our check. Against 9 measured levels in insulators, which are less surely assigned, HSE06 gave a value for 7, and was 0.54 eV off on average (8% of the insulator's calculated gap), mostly too low. That missed our marks, but beat predicting no change between like cases. Against 36 measured valence offsets at insulators, HSE06 was 0.73 eV off on average (36% of their size), mostly too low. That missed our marks, but beat predicting no change between like cases. HSE06's isotropic hyperfine couplings were a median of 22% from 9 measured ones. That missed our marks, but beat predicting no change between like cases."], "members": [{"member": "0.3 Å into the amorphous Si₄O₅N₂ from interface 1, Si(001) under Si₄O₅N₂ (at O224, which was bonded to two Si)", "HSE06": 4.65, "HISS": 5.08, "r²SCAN": 4.76}, {"member": "0.6 Å into the amorphous Si₄O₅N₂ from interface 1, Si(001) under Si₄O₅N₂ (at O213, which was bonded to two Si)", "HSE06": 5.72, "HISS": 6.2, "r²SCAN": 5.84}, {"member": "1.5 Å into the amorphous Si₄O₅N₂ from interface 1, Si(001) under Si₄O₅N₂ (at O231, which was bonded to two Si)", "HSE06": 5.21, "HISS": 5.6, "r²SCAN": 5.4}, {"member": "2.8 Å into the amorphous Si₄O₅N₂ from interface 1, Si(001) under Si₄O₅N₂ (at O203, which was bonded to two Si)", "note": "In HSE06 these atoms have left their sites in the clean stack, by up to 1.6 Å: in charge 0, N129. The energies and levels of such a charge include that rearrangement. A cell of twice the area moves HSE06's energy of charge 0 by -0.72 eV, so the values aren't converged to better than that.", "HSE06": 5.75, "HISS": 6.19, "r²SCAN": 5.95}, {"member": "4.3 Å into the amorphous Si₄O₅N₂ from interface 1, Si(001) under Si₄O₅N₂ (at O227, which was bonded to two Si)", "HSE06": 5.45, "HISS": 5.92, "r²SCAN": 5.61}, {"member": "4.7 Å into the amorphous Si₄O₅N₂ from interface 1, Si(001) under Si₄O₅N₂ (at O212, which was bonded to two Si)", "note": "In HSE06's charge +2 and +1 a neighbouring H has moved into the vacant site and left its own, which makes another defect. So a level between such a charge and another joins two different defects. In HSE06's charge +2 and +1 the defect's rebonding has left Si147 short of a bond, about 5 Å away and 4.1 Å into the amorphous Si₄O₅N₂ from interface 1, Si(001) under Si₄O₅N₂. In charge +1 an unpaired electron is centred there. A carrier on such an atom counts as staying at the defect, but the place given and the model of the images don't follow it there. In HSE06's charge +2 and +1 one of the stack's own H atoms has left its bond (Si147–H148), which makes another defect. Its energy and levels include that reaction. A cell of twice the area moves HSE06's energy of charge +2 by +0.15 eV, so the values aren't converged to better than that.", "HSE06": 6.29, "HISS": 6.81, "r²SCAN": 6.4}], "agreement": {"margin": 0.05, "all methods": {"on_each_member's_sign": {"agree": 6, "disagree": 0}, "on_each_pair's_order": {"agree": 14, "disagree": 0, "too_close_to_tell": 1}}, "HISS against HSE06": {"on_each_member's_sign": {"agree": 6, "disagree": 0}, "on_each_pair's_order": {"agree": 14, "disagree": 0, "too_close_to_tell": 1}, "mean_difference": 0.455, "mean_absolute_difference_as_percent_of_the_mean_size": 8.3, "mean_absolute_difference_in_changes_between_members_as_percent_of_their_mean_size": 8.2}, "r²SCAN against HSE06": {"on_each_member's_sign": {"agree": 6, "disagree": 0}, "on_each_pair's_order": {"agree": 14, "disagree": 0, "too_close_to_tell": 1}, "mean_difference": 0.148, "mean_absolute_difference_as_percent_of_the_mean_size": 2.7, "mean_absolute_difference_in_changes_between_members_as_percent_of_their_mean_size": 7.2}}}, {"quantity": "the level +2/+1, in eV over the valence edge of Si", "methods_and_checks": ["Plane-wave PAW DFT, with waves that fade out about a cutoff of 510 eV and end at 561, the one k-point (¼, ¼, ¼) and 0.01 eV of Gaussian smearing. The meta-GGA r²SCAN and the screened hybrid HSE06 each relaxed all the atoms, at a fixed lattice. Each cell is a periodic stack of 200 to 350 atoms or so, and a charge's images are corrected for in a model of layered dielectrics. Each charge has the lowest form that a search found near that site with the charge kept at the defect. Where a level lies outside the stack's gap, one of its charges is only metastable, and may lie several eV over a form that gives its carrier to the bands. A layer's band edges are calculated apart, in the same functional on a k-mesh, and lined up by the potential at its inner atoms. They are the bulk material's, and lack a thin layer's confinement, though a monolayer's are those of the lone sheet. A crystal's have r²SCAN's shift from spin–orbit coupling, which nothing else has, and a glass's lie in the tails of its bands. Against 10 measured levels of dangling bonds at Si and SiC under SiO₂, HSE06 was 0.58 eV off on average (28% of the gap). That failed our check, as it did no better between like cases than predicting no change. On Si its +1/0 levels were on average 0.31 eV too low (28%), and its 0/−1 levels 0.13 eV too high (12%). On SiC those of a C adatom over a second-layer C, which may not be the measured centre, were 2.01 eV too high (62%). Against 46 measured levels of main-group defects in bulk crystals, placed in the middle of such stacks' channels, HSE06 gave a value for 43, and was 0.13 eV off on average (7% of the gap). That missed our marks, but beat predicting no change between like cases. Against 24 measured levels of transition metals placed likewise, HSE06 was 0.18 eV off on average (13% of the gap). That passed our check. Against 9 measured levels in insulators, which are less surely assigned, HSE06 gave a value for 7, and was 0.54 eV off on average (8% of the insulator's calculated gap), mostly too low. That missed our marks, but beat predicting no change between like cases. Against 36 measured valence offsets at insulators, HSE06 was 0.73 eV off on average (36% of their size), mostly too low. That missed our marks, but beat predicting no change between like cases. HSE06's isotropic hyperfine couplings were a median of 22% from 9 measured ones. That missed our marks, but beat predicting no change between like cases."], "members": [{"member": "0.6 Å into the amorphous Si₄O₅N₂ from interface 1, Si(001) under Si₄O₅N₂ (at O213, which was bonded to two Si)", "note": "In HSE06 these two charges are never the lowest together.", "HSE06": -0.09, "HISS": 0.06, "TASK": -0.42, "r²SCAN": -0.43}, {"member": "2.8 Å into the amorphous Si₄O₅N₂ from interface 1, Si(001) under Si₄O₅N₂ (at O203, which was bonded to two Si)", "note": "In HSE06 these two charges are never the lowest together. In HSE06 these atoms have left their sites in the clean stack, by up to 1.6 Å: in charge 0, N129. The energies and levels of such a charge include that rearrangement. A cell of twice the area moves HSE06's energy of charge 0 by -0.72 eV, so the values aren't converged to better than that.", "HSE06": -0.28, "HISS": -0.2, "TASK": -0.71, "r²SCAN": -0.68}, {"member": "4.3 Å into the amorphous Si₄O₅N₂ from interface 1, Si(001) under Si₄O₅N₂ (at O227, which was bonded to two Si)", "note": "In HSE06 these two charges are never the lowest together.", "HISS": 0.04}, {"member": "4.7 Å into the amorphous Si₄O₅N₂ from interface 1, Si(001) under Si₄O₅N₂ (at O212, which was bonded to two Si)", "note": "In HSE06's charge +2 and +1 a neighbouring H has moved into the vacant site and left its own, which makes another defect. So a level between such a charge and another joins two different defects. In HSE06's charge +2 and +1 the defect's rebonding has left Si147 short of a bond, about 5 Å away and 4.1 Å into the amorphous Si₄O₅N₂ from interface 1, Si(001) under Si₄O₅N₂. In charge +1 an unpaired electron is centred there. A carrier on such an atom counts as staying at the defect, but the place given and the model of the images don't follow it there. In HSE06's charge +2 and +1 one of the stack's own H atoms has left its bond (Si147–H148), which makes another defect. Its energy and levels include that reaction. A cell of twice the area moves HSE06's energy of charge +2 by +0.15 eV, so the values aren't converged to better than that.", "HSE06": -0.35, "HISS": -0.2, "TASK": -0.78}]}, {"quantity": "the level +2/0, in eV over the valence edge of Si", "methods_and_checks": ["Plane-wave PAW DFT, with waves that fade out about a cutoff of 510 eV and end at 561, the one k-point (¼, ¼, ¼) and 0.01 eV of Gaussian smearing. The meta-GGA r²SCAN and the screened hybrid HSE06 each relaxed all the atoms, at a fixed lattice. Each cell is a periodic stack of 200 to 350 atoms or so, and a charge's images are corrected for in a model of layered dielectrics. Each charge has the lowest form that a search found near that site with the charge kept at the defect. Where a level lies outside the stack's gap, one of its charges is only metastable, and may lie several eV over a form that gives its carrier to the bands. A layer's band edges are calculated apart, in the same functional on a k-mesh, and lined up by the potential at its inner atoms. They are the bulk material's, and lack a thin layer's confinement, though a monolayer's are those of the lone sheet. A crystal's have r²SCAN's shift from spin–orbit coupling, which nothing else has, and a glass's lie in the tails of its bands. Against 10 measured levels of dangling bonds at Si and SiC under SiO₂, HSE06 was 0.58 eV off on average (28% of the gap). That failed our check, as it did no better between like cases than predicting no change. On Si its +1/0 levels were on average 0.31 eV too low (28%), and its 0/−1 levels 0.13 eV too high (12%). On SiC those of a C adatom over a second-layer C, which may not be the measured centre, were 2.01 eV too high (62%). Against 46 measured levels of main-group defects in bulk crystals, placed in the middle of such stacks' channels, HSE06 gave a value for 43, and was 0.13 eV off on average (7% of the gap). That missed our marks, but beat predicting no change between like cases. Against 24 measured levels of transition metals placed likewise, HSE06 was 0.18 eV off on average (13% of the gap). That passed our check. Against 9 measured levels in insulators, which are less surely assigned, HSE06 gave a value for 7, and was 0.54 eV off on average (8% of the insulator's calculated gap), mostly too low. That missed our marks, but beat predicting no change between like cases. Against 36 measured valence offsets at insulators, HSE06 was 0.73 eV off on average (36% of their size), mostly too low. That missed our marks, but beat predicting no change between like cases. HSE06's isotropic hyperfine couplings were a median of 22% from 9 measured ones. That missed our marks, but beat predicting no change between like cases."], "members": [{"member": "0.6 Å into the amorphous Si₄O₅N₂ from interface 1, Si(001) under Si₄O₅N₂ (at O213, which was bonded to two Si)", "HSE06": -0.36, "TASK": -0.67, "r²SCAN": -0.63}, {"member": "2.8 Å into the amorphous Si₄O₅N₂ from interface 1, Si(001) under Si₄O₅N₂ (at O203, which was bonded to two Si)", "note": "In HSE06 these atoms have left their sites in the clean stack, by up to 1.6 Å: in charge 0, N129. The energies and levels of such a charge include that rearrangement. A cell of twice the area moves HSE06's energy of charge 0 by -0.72 eV, so the values aren't converged to better than that.", "HSE06": -0.56, "HISS": -0.38, "TASK": -0.89, "r²SCAN": -0.85}, {"member": "4.3 Å into the amorphous Si₄O₅N₂ from interface 1, Si(001) under Si₄O₅N₂ (at O227, which was bonded to two Si)", "HSE06": -1.16, "HISS": -1.0, "TASK": -1.58, "r²SCAN": -1.45}]}, {"quantity": "the level +1/0, in eV over the valence edge of Si", "methods_and_checks": ["Plane-wave PAW DFT, with waves that fade out about a cutoff of 510 eV and end at 561, the one k-point (¼, ¼, ¼) and 0.01 eV of Gaussian smearing. The meta-GGA r²SCAN and the screened hybrid HSE06 each relaxed all the atoms, at a fixed lattice. Each cell is a periodic stack of 200 to 350 atoms or so, and a charge's images are corrected for in a model of layered dielectrics. Each charge has the lowest form that a search found near that site with the charge kept at the defect. Where a level lies outside the stack's gap, one of its charges is only metastable, and may lie several eV over a form that gives its carrier to the bands. A layer's band edges are calculated apart, in the same functional on a k-mesh, and lined up by the potential at its inner atoms. They are the bulk material's, and lack a thin layer's confinement, though a monolayer's are those of the lone sheet. A crystal's have r²SCAN's shift from spin–orbit coupling, which nothing else has, and a glass's lie in the tails of its bands. Against 10 measured levels of dangling bonds at Si and SiC under SiO₂, HSE06 was 0.58 eV off on average (28% of the gap). That failed our check, as it did no better between like cases than predicting no change. On Si its +1/0 levels were on average 0.31 eV too low (28%), and its 0/−1 levels 0.13 eV too high (12%). On SiC those of a C adatom over a second-layer C, which may not be the measured centre, were 2.01 eV too high (62%). Against 46 measured levels of main-group defects in bulk crystals, placed in the middle of such stacks' channels, HSE06 gave a value for 43, and was 0.13 eV off on average (7% of the gap). That missed our marks, but beat predicting no change between like cases. Against 24 measured levels of transition metals placed likewise, HSE06 was 0.18 eV off on average (13% of the gap). That passed our check. Against 9 measured levels in insulators, which are less surely assigned, HSE06 gave a value for 7, and was 0.54 eV off on average (8% of the insulator's calculated gap), mostly too low. That missed our marks, but beat predicting no change between like cases. Against 36 measured valence offsets at insulators, HSE06 was 0.73 eV off on average (36% of their size), mostly too low. That missed our marks, but beat predicting no change between like cases. HSE06's isotropic hyperfine couplings were a median of 22% from 9 measured ones. That missed our marks, but beat predicting no change between like cases."], "members": [{"member": "0.6 Å into the amorphous Si₄O₅N₂ from interface 1, Si(001) under Si₄O₅N₂ (at O213, which was bonded to two Si)", "note": "In HSE06 these two charges are never the lowest together.", "HSE06": -0.62, "HISS": -0.35, "TASK": -0.92, "r²SCAN": -0.83}, {"member": "2.8 Å into the amorphous Si₄O₅N₂ from interface 1, Si(001) under Si₄O₅N₂ (at O203, which was bonded to two Si)", "note": "In HSE06 these two charges are never the lowest together. In HSE06 these atoms have left their sites in the clean stack, by up to 1.6 Å: in charge 0, N129. The energies and levels of such a charge include that rearrangement. A cell of twice the area moves HSE06's energy of charge 0 by -0.72 eV, so the values aren't converged to better than that.", "HSE06": -0.84, "HISS": -0.57, "TASK": -1.08, "r²SCAN": -1.02}, {"member": "4.3 Å into the amorphous Si₄O₅N₂ from interface 1, Si(001) under Si₄O₅N₂ (at O227, which was bonded to two Si)", "note": "In HSE06 these two charges are never the lowest together.", "HSE06": -2.22, "HISS": -2.04, "TASK": -2.64, "r²SCAN": -2.43}, {"member": "4.7 Å into the amorphous Si₄O₅N₂ from interface 1, Si(001) under Si₄O₅N₂ (at O212, which was bonded to two Si)", "note": "In HSE06's charge +2 and +1 a neighbouring H has moved into the vacant site and left its own, which makes another defect. So a level between such a charge and another joins two different defects. In HSE06's charge +2 and +1 the defect's rebonding has left Si147 short of a bond, about 5 Å away and 4.1 Å into the amorphous Si₄O₅N₂ from interface 1, Si(001) under Si₄O₅N₂. In charge +1 an unpaired electron is centred there. A carrier on such an atom counts as staying at the defect, but the place given and the model of the images don't follow it there. In HSE06's charge +2 and +1 one of the stack's own H atoms has left its bond (Si147–H148), which makes another defect. Its energy and levels include that reaction. A cell of twice the area moves HSE06's energy of charge +2 by +0.15 eV, so the values aren't converged to better than that.", "HSE06": 0.42, "HISS": 0.73, "TASK": 0.1, "r²SCAN": 0.1}], "agreement": {"margin": 0.05, "HISS against HSE06": {"on_each_member's_sign": {"agree": 4, "disagree": 0}, "on_each_pair's_order": {"agree": 6, "disagree": 0}, "mean_difference": 0.258, "mean_absolute_difference_as_percent_of_the_mean_size": 25.1, "mean_absolute_difference_in_changes_between_members_as_percent_of_their_mean_size": 4.8}, "TASK against HSE06": {"on_each_member's_sign": {"agree": 4, "disagree": 0}, "on_each_pair's_order": {"agree": 6, "disagree": 0}, "mean_difference": -0.32, "mean_absolute_difference_as_percent_of_the_mean_size": 31.2, "mean_absolute_difference_in_changes_between_members_as_percent_of_their_mean_size": 6.9}, "r²SCAN against HSE06": {"on_each_member's_sign": {"agree": 4, "disagree": 0}, "on_each_pair's_order": {"agree": 6, "disagree": 0}, "mean_difference": -0.23, "mean_absolute_difference_as_percent_of_the_mean_size": 22.4, "mean_absolute_difference_in_changes_between_members_as_percent_of_their_mean_size": 5.2}}}, {"quantity": "the formation energy of charge +2, in eV, with atoms exchanged with their elements and the Fermi level at the valence edge of Si", "methods_and_checks": ["Plane-wave PAW DFT, with waves that fade out about a cutoff of 510 eV and end at 561, the one k-point (¼, ¼, ¼) and 0.01 eV of Gaussian smearing. The meta-GGA r²SCAN and the screened hybrid HSE06 each relaxed all the atoms, at a fixed lattice. Each cell is a periodic stack of 200 to 350 atoms or so, and a charge's images are corrected for in a model of layered dielectrics. Each charge has the lowest form that a search found near that site with the charge kept at the defect. Where a level lies outside the stack's gap, one of its charges is only metastable, and may lie several eV over a form that gives its carrier to the bands. A layer's band edges are calculated apart, in the same functional on a k-mesh, and lined up by the potential at its inner atoms. They are the bulk material's, and lack a thin layer's confinement, though a monolayer's are those of the lone sheet. A crystal's have r²SCAN's shift from spin–orbit coupling, which nothing else has, and a glass's lie in the tails of its bands. Against 10 measured levels of dangling bonds at Si and SiC under SiO₂, HSE06 was 0.58 eV off on average (28% of the gap). That failed our check, as it did no better between like cases than predicting no change. On Si its +1/0 levels were on average 0.31 eV too low (28%), and its 0/−1 levels 0.13 eV too high (12%). On SiC those of a C adatom over a second-layer C, which may not be the measured centre, were 2.01 eV too high (62%). Against 46 measured levels of main-group defects in bulk crystals, placed in the middle of such stacks' channels, HSE06 gave a value for 43, and was 0.13 eV off on average (7% of the gap). That missed our marks, but beat predicting no change between like cases. Against 24 measured levels of transition metals placed likewise, HSE06 was 0.18 eV off on average (13% of the gap). That passed our check. Against 9 measured levels in insulators, which are less surely assigned, HSE06 gave a value for 7, and was 0.54 eV off on average (8% of the insulator's calculated gap), mostly too low. That missed our marks, but beat predicting no change between like cases. Against 36 measured valence offsets at insulators, HSE06 was 0.73 eV off on average (36% of their size), mostly too low. That missed our marks, but beat predicting no change between like cases. HSE06's isotropic hyperfine couplings were a median of 22% from 9 measured ones. That missed our marks, but beat predicting no change between like cases."], "members": [{"member": "0.6 Å into the amorphous Si₄O₅N₂ from interface 1, Si(001) under Si₄O₅N₂ (at O213, which was bonded to two Si)", "HSE06": 6.44, "HISS": 6.48, "r²SCAN": 7.1}, {"member": "2.8 Å into the amorphous Si₄O₅N₂ from interface 1, Si(001) under Si₄O₅N₂ (at O203, which was bonded to two Si)", "note": "In HSE06 these atoms have left their sites in the clean stack, by up to 1.6 Å: in charge 0, N129. The energies and levels of such a charge include that rearrangement. A cell of twice the area moves HSE06's energy of charge 0 by -0.72 eV, so the values aren't converged to better than that.", "HSE06": 6.87, "HISS": 6.95, "r²SCAN": 7.65}, {"member": "4.3 Å into the amorphous Si₄O₅N₂ from interface 1, Si(001) under Si₄O₅N₂ (at O227, which was bonded to two Si)", "HSE06": 7.78, "HISS": 7.91, "r²SCAN": 8.52}, {"member": "4.7 Å into the amorphous Si₄O₅N₂ from interface 1, Si(001) under Si₄O₅N₂ (at O212, which was bonded to two Si)", "note": "In HSE06's charge +2 and +1 a neighbouring H has moved into the vacant site and left its own, which makes another defect. So a level between such a charge and another joins two different defects. In HSE06's charge +2 and +1 the defect's rebonding has left Si147 short of a bond, about 5 Å away and 4.1 Å into the amorphous Si₄O₅N₂ from interface 1, Si(001) under Si₄O₅N₂. In charge +1 an unpaired electron is centred there. A carrier on such an atom counts as staying at the defect, but the place given and the model of the images don't follow it there. In HSE06's charge +2 and +1 one of the stack's own H atoms has left its bond (Si147–H148), which makes another defect. Its energy and levels include that reaction. A cell of twice the area moves HSE06's energy of charge +2 by +0.15 eV, so the values aren't converged to better than that.", "HSE06": 6.22, "HISS": 6.29, "r²SCAN": 6.98}], "agreement": {"margin": 0.05, "all methods": {"on_each_member's_sign": {"agree": 4, "disagree": 0}, "on_each_pair's_order": {"agree": 6, "disagree": 0}}, "HISS against HSE06": {"on_each_member's_sign": {"agree": 4, "disagree": 0}, "on_each_pair's_order": {"agree": 6, "disagree": 0}, "mean_difference": 0.08, "mean_absolute_difference_as_percent_of_the_mean_size": 1.2, "mean_absolute_difference_in_changes_between_members_as_percent_of_their_mean_size": 5.5}, "r²SCAN against HSE06": {"on_each_member's_sign": {"agree": 4, "disagree": 0}, "on_each_pair's_order": {"agree": 6, "disagree": 0}, "mean_difference": 0.735, "mean_absolute_difference_as_percent_of_the_mean_size": 10.8, "mean_absolute_difference_in_changes_between_members_as_percent_of_their_mean_size": 7.4}}}, {"quantity": "the formation energy of charge +1, in eV, with atoms exchanged with their elements and the Fermi level at the valence edge of Si", "methods_and_checks": ["Plane-wave PAW DFT, with waves that fade out about a cutoff of 510 eV and end at 561, the one k-point (¼, ¼, ¼) and 0.01 eV of Gaussian smearing. The meta-GGA r²SCAN and the screened hybrid HSE06 each relaxed all the atoms, at a fixed lattice. Each cell is a periodic stack of 200 to 350 atoms or so, and a charge's images are corrected for in a model of layered dielectrics. Each charge has the lowest form that a search found near that site with the charge kept at the defect. Where a level lies outside the stack's gap, one of its charges is only metastable, and may lie several eV over a form that gives its carrier to the bands. A layer's band edges are calculated apart, in the same functional on a k-mesh, and lined up by the potential at its inner atoms. They are the bulk material's, and lack a thin layer's confinement, though a monolayer's are those of the lone sheet. A crystal's have r²SCAN's shift from spin–orbit coupling, which nothing else has, and a glass's lie in the tails of its bands. Against 10 measured levels of dangling bonds at Si and SiC under SiO₂, HSE06 was 0.58 eV off on average (28% of the gap). That failed our check, as it did no better between like cases than predicting no change. On Si its +1/0 levels were on average 0.31 eV too low (28%), and its 0/−1 levels 0.13 eV too high (12%). On SiC those of a C adatom over a second-layer C, which may not be the measured centre, were 2.01 eV too high (62%). Against 46 measured levels of main-group defects in bulk crystals, placed in the middle of such stacks' channels, HSE06 gave a value for 43, and was 0.13 eV off on average (7% of the gap). That missed our marks, but beat predicting no change between like cases. Against 24 measured levels of transition metals placed likewise, HSE06 was 0.18 eV off on average (13% of the gap). That passed our check. Against 9 measured levels in insulators, which are less surely assigned, HSE06 gave a value for 7, and was 0.54 eV off on average (8% of the insulator's calculated gap), mostly too low. That missed our marks, but beat predicting no change between like cases. Against 36 measured valence offsets at insulators, HSE06 was 0.73 eV off on average (36% of their size), mostly too low. That missed our marks, but beat predicting no change between like cases. HSE06's isotropic hyperfine couplings were a median of 22% from 9 measured ones. That missed our marks, but beat predicting no change between like cases."], "members": [{"member": "0.6 Å into the amorphous Si₄O₅N₂ from interface 1, Si(001) under Si₄O₅N₂ (at O213, which was bonded to two Si)", "HSE06": 6.35, "HISS": 6.55, "r²SCAN": 6.67}, {"member": "2.8 Å into the amorphous Si₄O₅N₂ from interface 1, Si(001) under Si₄O₅N₂ (at O203, which was bonded to two Si)", "note": "In HSE06 these atoms have left their sites in the clean stack, by up to 1.6 Å: in charge 0, N129. The energies and levels of such a charge include that rearrangement. A cell of twice the area moves HSE06's energy of charge 0 by -0.72 eV, so the values aren't converged to better than that.", "HSE06": 6.59, "HISS": 6.75, "r²SCAN": 6.97}, {"member": "4.3 Å into the amorphous Si₄O₅N₂ from interface 1, Si(001) under Si₄O₅N₂ (at O227, which was bonded to two Si)", "HSE06": 7.67, "HISS": 7.96, "r²SCAN": 8.05}, {"member": "4.7 Å into the amorphous Si₄O₅N₂ from interface 1, Si(001) under Si₄O₅N₂ (at O212, which was bonded to two Si)", "note": "In HSE06's charge +2 and +1 a neighbouring H has moved into the vacant site and left its own, which makes another defect. So a level between such a charge and another joins two different defects. In HSE06's charge +2 and +1 the defect's rebonding has left Si147 short of a bond, about 5 Å away and 4.1 Å into the amorphous Si₄O₅N₂ from interface 1, Si(001) under Si₄O₅N₂. In charge +1 an unpaired electron is centred there. A carrier on such an atom counts as staying at the defect, but the place given and the model of the images don't follow it there. In HSE06's charge +2 and +1 one of the stack's own H atoms has left its bond (Si147–H148), which makes another defect. Its energy and levels include that reaction. A cell of twice the area moves HSE06's energy of charge +2 by +0.15 eV, so the values aren't converged to better than that.", "HSE06": 5.87, "HISS": 6.08, "r²SCAN": 6.3}], "agreement": {"margin": 0.05, "all methods": {"on_each_member's_sign": {"agree": 4, "disagree": 0}, "on_each_pair's_order": {"agree": 6, "disagree": 0}}, "HISS against HSE06": {"on_each_member's_sign": {"agree": 4, "disagree": 0}, "on_each_pair's_order": {"agree": 6, "disagree": 0}, "mean_difference": 0.215, "mean_absolute_difference_as_percent_of_the_mean_size": 3.2, "mean_absolute_difference_in_changes_between_members_as_percent_of_their_mean_size": 7.1}, "r²SCAN against HSE06": {"on_each_member's_sign": {"agree": 4, "disagree": 0}, "on_each_pair's_order": {"agree": 6, "disagree": 0}, "mean_difference": 0.378, "mean_absolute_difference_as_percent_of_the_mean_size": 5.7, "mean_absolute_difference_in_changes_between_members_as_percent_of_their_mean_size": 5.9}}}]}